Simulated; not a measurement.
{"formula": "CaNi2Sb2", "space_group": "C2/m", "property": "orbital make-up of the electronic states", "method": {"name": "r²SCAN, with Löwdin's projections of the states", "program": "our DFT code", "known_error": "In our tests on 61 crystals, our DFT code and VASP agreed within 0.05 eV on a centre and 1 point on a share nine times in ten, but another choice of orbitals often changes a share by 10 to 60% of itself, and typically moves a centre by 0.1 eV, or by 0.3 for an early metal's d and 0.7 for a metal's p."}, "notes": ["Our DFT code projects the states on free atoms' orbitals, made orthogonal by Löwdin's method, and our own script averages over energy, so counts and shares are approximate.", "A shell's centre is the mean energy of the middle 80% of its filled states, over all its element's atoms, and its marks are the means around their 10% and 90% points. Its count includes its share of the bonds, so a formally empty shell has one too.", "Energies are from the Fermi level, and states are counted down to −12 eV, or −17 for Sb 5s and Sb 5p. A shell may have gaps between its marks, so its centre is a mean and needn't be a level. Weight in a distant band can pull a mark far out, and the centre too.", "Densities of states are of both spins, and are converged to about 5%, except beside narrow peaks and in dips. Those at the Fermi level are averaged over about 0.1 eV, so beside a steep edge they take in its tail.", "The rest of the states lies in shells that aren't named, such as most elements' outer s, or in no orbital, as between the atoms. Most metals' empty p shells aren't projected on, so their neighbours' counts and shares take in part of that weight.", "The empty d shell of Ca is projected on for the shares, and not for the counts.", "The d shell of Ca is wide enough to take in part of the neighbours' states, so its weight at the Fermi level can be too high.", "These states are calculated without spin–orbit coupling, which would split Sb 5p."], "caution": "The crystal's structure or ground state is in some doubt; see the notes after the results.", "structure": {"cell": {"a": 5.971, "b": 6.382, "c": 5.944, "beta": 117.02}, "sites": [["Ca", "2a", 0, 0, 0], ["Ni", "4h", 0, 0.2073, 0.5], ["Sb", "4i", 0.3917, 0, 0.7198]], "relaxed_in": "r²SCAN", "starting_structure": "a calculated one from the Alexandria database"}, "values": {"filled_shells": {"Ni 3d": {"electrons_per_atom": 9.0, "centre_eV": -1.9, "lower_mark_eV": -3.4, "upper_mark_eV": -0.8}, "Sb 5s": {"electrons_per_atom": 1.7, "centre_eV": -10.17, "lower_mark_eV": -11.6, "upper_mark_eV": -5.4}, "Sb 5p": {"electrons_per_atom": 3.9, "centre_eV": -3.81, "lower_mark_eV": -6.0, "upper_mark_eV": -1.1}}, "states_at_the_fermi_level_per_eV_per_atom": 0.47, "mean_states_per_eV_per_atom_in_ranges_from_the_fermi_level": {"−1.5 to 0 eV": 0.92, "−0.3 to 0 eV": 0.53, "0 to 0.3 eV": 0.44, "0 to 1.5 eV": 0.35}, "shares_at_the_fermi_level_percent": {"Ni 3d": 49, "Sb 5p": 28, "Ca 3d": 11, "Sb 5s": 3, "the rest": 8}, "states_at_the_fermi_level_per_eV_per_atom_of_its_element": {"Ca 3d": 0.27, "Ni 3d": 0.57, "Sb 5s": 0.035, "Sb 5p": 0.33}}, "ground_state": {"method": "r²SCAN", "program": "our DFT code", "energy_above_hull_meV_per_atom": 21, "magnetic_order": "none"}, "notes_on_the_results": {"notes": ["Within 1.5 eV of the Fermi level the density of states, per eV and atom and averaged over about 0.1 eV, is highest (2.10) at the lower end of that range. Within 1.5 eV of the Fermi level it is lowest (0.26) at +1.40 eV.", "The remaining notes are on the crystal's structure and ground state.", "Another structure of this formula, one from Alexandria in space group P4/nmm, lies 7 meV per atom below the crystal."]}, "run_times": {"this_property": ["Our DFT code, r²SCAN single point with density of states, 2 runs (5 atoms, 567 k-points, 3,328-point k-mesh for the density of states): 22 to 23 s each on 16 vCPUs.", "Of these, the runs added for the analysis of the shells (methods run: r²SCAN) used 6.1 vCPU-minutes.", "Of these, the runs added for the analysis of the Fermi level (methods run: r²SCAN) used 5.9 vCPU-minutes.", "A calculation may also rest on runs that weren't added for it."]}}